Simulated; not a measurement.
{"formula": "K3NaU2S6", "space_group": "C2/m", "property": "relaxed structure and formation energy", "method": {"name": "r²SCAN+rVV10", "program": "dft", "known_error": "On compounds of Pa to Cm in our tests, with or without rVV10, it missed over 50 measured formation enthalpies by 0.07 to 0.08 eV per atom and 147 volumes by 2.2% on average. Its competing phases and elements may have used any of our builds. Put on one zero, their energies agreed within 0.13 meV per atom in nine of ten, but about one magnetic run in fifty ended in another state."}, "notes": ["A learned potential took the relaxation's first steps, and DFT finished it. No distortion of lower symmetry was looked for, except any that an order of spins or orbitals brings, so the crystal may be unstable against one.", "The values with spin–orbit coupling rest on a further run, with no atom moved and the spins started along c. All the others leave it out. With Pa to Cm we haven't tested the coupling's effect on the formation energy against measurement, and it can differ much between functionals and between programs.", "The hull is built from a list of measured and predicted phases of these elements, in the same method. Most of those were relaxed by a learned potential and then loosely by DFT, which in a few left the potential's cell as it was.", "In our tests the cohesive energies of Th to Cm missed by up to 1 eV per atom.", "A label such as K1 counts that element's sites, in the structure's order.", "The formation energy is relative to bcc K, bcc Na, α-U and orthorhombic S₈.", "Our list of phases has no other structure of this formula, so none was compared.", "A partly filled 5f shell has several states in r²SCAN, and a calculation can end in one that is up to 0.1 eV per atom above the lowest, with another gap and another ranking of the magnetic orders.", "The moments on uranium are the spins alone, without the orbital moment, which opposes the spin and is usually as large or larger. The real moments on uranium, and their order, may be quite different, or they may vanish.", "Uranium has no stable isotope, so this crystal is radioactive.", "Its two gaps alone don't show whether spin–orbit coupling has inverted the bands.", "r²SCAN+rVV10 can give a metal moments that are too large, or that the real one lacks, and can choose the wrong order."], "caution": "Some of these results are doubtful; see the notes after them.", "values": {"formation_energy_eV_per_atom": -1.744, "energy_above_hull_meV_per_atom": 0, "cohesive_energy_eV_per_atom": 4.61, "band_gap_eV": 0.0, "states_at_fermi_level_per_eV_per_atom": 0.16, "unenhanced_sommerfeld_coefficient_mJ_per_K2_per_mol_of_atoms": 0.37, "density_g_per_cm3": 4.28, "volume_Å3_per_atom": 26.12, "magnetic_order": "ferromagnetic", "kind_of_order_is_decided_in_this_method": false, "net_moment_μB_per_formula_unit": 4.0, "formation_energy_with_spin_orbit_eV_per_atom": -1.748, "band_gap_with_spin_orbit_eV": 0.12, "dimensions_of_bonding": 3, "is_polar": false, "nearest_neighbours_Å": {"U–S": 2.72, "Na–S": 2.91, "K–S": 3.07}, "neighbours": {"K1": "6 S (2 at 3.07 and 4 at 3.24 Å) [KS₆ octahedron, angles 77 to 103°]", "K2": "6 S (2 at 3.12, 2 at 3.18 and 2 at 3.25 Å) [KS₆ octahedron, angles 77 to 106°]", "Na": "6 S (2 at 2.91 and 4 at 2.94 Å) [NaS₆ octahedron, angles 83 to 97°]", "U": "6 S at 2.72 Å [US₆ octahedron, angles 82 to 93°]", "S1": "2 U at 2.72 Å, 1 Na at 2.91 Å and 3 K (1 at 3.07 and 2 at 3.18 Å)", "S2": "2 U at 2.72 Å, 1 Na at 2.94 Å and 3 K (1 at 3.12, 1 at 3.24 and 1 at 3.25 Å)"}, "shortest_distances_of_other_pairs_Å": {"K–K": 3.85}, "lowest_mixture_of_other_formulas": [{"formula": "K2US3", "space_group": "C2/m", "share_of_atoms": 0.75, "formation_energy_eV_per_atom": -1.746, "structure_is_by_analogy": true}, {"formula": "Na2US3", "space_group": "C2/m", "share_of_atoms": 0.25, "formation_energy_eV_per_atom": -1.694, "structure_is_from": "the Materials Project"}], "energy_above_that_mixture_meV_per_atom": -11}, "structure": {"cell": {"a": 7.078, "b": 12.249, "c": 7.603, "beta": 107.99}, "sites": [["K", "2a", 0, 0, 0], ["K", "4g", 0, 0.3428, 0], ["Na", "2d", 0, 0.5, 0.5], ["U", "4h", 0, 0.1674, 0.5], ["S", "4i", 0.2115, 0, 0.7028], ["S", "8j", 0.2481, 0.3209, 0.7068]], "relaxed_in": "r²SCAN+rVV10", "before_relaxation": {"source": "a calculated one from the Alexandria database", "space_group": "C2/m", "cell": {"a": 7.125, "b": 12.336, "c": 7.697, "beta": 107.97}, "sites": [["K", "2a", 0, 0, 0], ["K", "4g", 0, 0.3418, 0], ["Na", "2d", 0, 0.5, 0.5], ["U", "4h", 0, 0.1673, 0.5], ["S", "4i", 0.2087, 0, 0.7004], ["S", "8j", 0.2479, 0.32, 0.7028]]}}, "notes_on_the_results": {"notes": ["The states at the Fermi level are averaged over about 0.1 eV. Its bands overlap so little that this average may be what gives it most of them, so they and the Sommerfeld coefficient are only rough.", "Through its 6 S, Na shares edges with 6 U. Through its 6 S, U shares edges with 3 Na and 3 U. That count leaves out K.", "The relaxed crystal is itself among the listed phases, one from Alexandria.", "The magnetic order is undecided, since the lowest states are too close to rank with confidence.", "The magnetic order is in doubt, since the runs that ranked the orders may have filled the orbitals differently.", "Any gap is under 0.05 eV, as the valence and conduction bands touch or nearly do. r²SCAN puts the filled 5f levels of uranium too high and the empty ones too low, which can close a gap, and then makes its magnetic order unreliable.", "Its bands, in r²SCAN+rVV10, touch or overlap only slightly, and that functional can close a real gap."]}, "run_times": {"relaxation_and_ground_state": ["The learned potential PET-OMat, first guess at the structure, which DFT may not use (12 atoms): 9 s on 4 vCPUs (AMD EPYC).", "r²SCAN+rVV10 single point (12 atoms, 32 k-points, spin-polarised): 44 s on 4 vCPUs (Intel Xeon).", "r²SCAN+rVV10 single point, 17 runs: from 9 s (12 atoms, 180 k-points, light settings) to 76 s (24 atoms, 90 k-points, spin-polarised, light settings) on 16 vCPUs (Intel Xeon), summing to 11 min.", "r²SCAN+rVV10 relaxation, 3 runs (spin-polarised): from 1.8 min (12 atoms, 135 k-points, 2 steps) to 3.7 min (24 atoms, 75 k-points, 2 steps) on 16 vCPUs (Intel Xeon), summing to 7.5 min.", "r²SCAN+rVV10 relaxation (24 atoms, 75 k-points, spin-polarised, 2 steps): 4.4 min on 32 vCPUs (Intel Xeon).", "r²SCAN+rVV10 single point (12 atoms, 180 k-points, spin-polarised, light settings): 53 s on 16 vCPUs (Intel Xeon).", "r²SCAN+rVV10 single point (24 atoms, 147 k-points, spin-polarised): 3.9 min on 32 vCPUs (Intel Xeon).", "r²SCAN+rVV10 single point with band energies, 4 runs (12 atoms, 294 k-points, spin-polarised): from 36 s (bands at 11 k-points) to 66 s (bands at 22 k-points) on 16 vCPUs (Intel Xeon), summing to 3.3 min.", "r²SCAN+rVV10 single point with density of states (12 atoms, 63 k-points, 504-point k-mesh for the density of states, spin-polarised): 79 s on 16 vCPUs (Intel Xeon).", "r²SCAN+rVV10+SOC single point with density of states (12 atoms, 63 k-points, 504-point k-mesh for the density of states): 7.2 min on 16 vCPUs (Intel Xeon).", "r²SCAN+rVV10+SOC single point with band energies, 2 runs (12 atoms, 63 k-points): 40 s (with a search for the band edges over many further k-points) and 49 s (bands at 18 k-points) on 16 vCPUs (Intel Xeon).", "Together these used 13 vCPU-hours."]}}